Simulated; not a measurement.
{"formula": "Ca3OSe2", "space_group": "C2/c", "property": "orbital make-up of the electronic states", "method": {"name": "r²SCAN, with Löwdin's projections of the states", "program": "our DFT code", "known_error": "In our tests on 61 crystals, our DFT code and VASP agreed within 0.05 eV on a centre and 1 point on a share nine times in ten, but another choice of orbitals often changes a share by 10 to 60% of itself, and typically moves a centre by 0.1 eV, or by 0.3 for an early metal's d and 0.7 for a metal's p."}, "notes": ["Our DFT code projects the states on free atoms' orbitals, made orthogonal by Löwdin's method, and our own script averages over energy, so counts and shares are approximate.", "A shell's centre is the mean energy of the middle 80% of its filled states, over all its element's atoms, and its marks are the means around their 10% and 90% points. Its count includes its share of the bonds, so a formally empty shell has one too.", "What a shell has below the lowest energy that is counted, as in the 2s bands of N, O and F, is left out, so its count can be short.", "Energies are from the valence-band top, and states are counted down to −12 eV. A shell may have gaps between its marks, so its centre is a mean and needn't be a level. Weight in a distant band can pull a mark far out, and the centre too.", "The shares of the highest filled and the lowest empty state are means over any states that are degenerate with them. Those within 0.3 eV can differ, since a flatter band nearby can outweigh that state.", "The rest of the states lies in shells that aren't named, such as most elements' outer s, or in no orbital, as between the atoms. Most metals' empty p shells aren't projected on, so their neighbours' counts and shares take in part of that weight.", "The empty d shell of Ca is projected on for the shares, and not for the counts.", "The d shell of Ca is wide enough to take in part of the neighbours' states, so its weight in the filled states can be too high.", "These states are calculated without spin–orbit coupling, which would split Se 4p.", "The remaining notes are on the crystal's structure and ground state.", "The gap in r²SCAN is typically 20 to 30% too narrow, by our tests."], "structure": {"cell": {"a": 6.369, "b": 12.688, "c": 13.916, "beta": 94.04}, "sites": [["Ca", "4e", 0, 0.0107, 0.25], ["Ca", "4e", 0, 0.4027, 0.25], ["Ca", "8f", 0.1859, 0.3281, 0.8681], ["Ca", "8f", 0.2321, 0.0953, 0.5349], ["O", "8f", 0.2241, 0.4966, 0.8368], ["Se", "8f", 0.2227, 0.207, 0.3464], ["Se", "8f", 0.2384, 0.1042, 0.9258]], "relaxed_in": "r²SCAN", "starting_structure": "a calculated one from the Alexandria database"}, "values": {"filled_shells": {"O 2p": {"electrons_per_atom": 5.4, "centre_eV": -1.84, "lower_mark_eV": -2.5, "upper_mark_eV": -1.0}, "Se 4p": {"electrons_per_atom": 5.4, "centre_eV": -1.22, "lower_mark_eV": -2.4, "upper_mark_eV": -0.4}}, "shares_within_0.3_eV_of_the_valence_band_top_percent": {"Se 4p": 83, "O 2p": 8, "Ca 3d": 7, "the rest": 2}, "shares_within_0.3_eV_of_the_conduction_band_bottom_percent": {"Ca 3d": 82, "Se 4p": 2, "O 2p": 2, "the rest": 14}, "shares_of_the_highest_filled_state_percent": {"Se 4p": 86, "O 2p": 8, "Ca 3d": 4, "the rest": 2}, "shares_of_the_lowest_empty_state_percent": {"Ca 3d": 86, "O 2p": 2, "Se 4p": 1, "the rest": 11}}, "ground_state": {"method": "r²SCAN", "program": "our DFT code", "energy_above_hull_meV_per_atom": 103, "magnetic_order": "none"}, "run_times": {"this_property": ["Our DFT code, r²SCAN single point with density of states, 2 runs (24 atoms, 75 k-points, 400-point k-mesh for the density of states): 87 to 88 s each on 16 vCPUs (AMD EPYC).", "Of these, the runs added for the analysis of the shells (methods run: r²SCAN) used 23 vCPU-minutes.", "Of these, the runs added for the analysis of the band edges (methods run: r²SCAN) used 23 vCPU-minutes.", "A calculation may also rest on runs that weren't added for it."]}}